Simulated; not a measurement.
{"formula": "YScH2Cl4", "space_group": "P-6m2", "property": "band gap", "method": {"name": "HSE06, without phonons or spin–orbit coupling, but for the values that name the coupling", "program": "dft"}, "structure": {"cell": {"a": 3.602, "c": 12.923}, "sites": [["Y", "1a", 0, 0, 0], ["Sc", "1b", 0, 0, 0.5], ["H", "1c", "1/3", "2/3", 0], ["H", "1f", "2/3", "1/3", 0.5], ["Cl", "2h", "1/3", "2/3", 0.3715], ["Cl", "2i", "2/3", "1/3", 0.1387]], "relaxed_in": "r²SCAN+rVV10", "starting_structure": "a calculated one from the Open Quantum Materials Database"}, "values": {"band_gap_eV": 4.23, "gap_type": "direct", "valence_top_at": "Γ", "conduction_bottom_at": "Γ", "least_direct_gap_eV": 4.23, "band_gap_with_spin_orbit_eV": 4.23}, "ground_state": {"method": "r²SCAN+rVV10", "program": "dft", "energy_above_hull_meV_per_atom": 23, "band_gap_eV": 3.43, "magnetic_order": "none"}, "notes_on_the_results": {"notes": ["The conduction bands are as low at A, to within 0.01 eV.", "Spin–orbit coupling doesn't change the gap in r²SCAN on this structure, and so is taken not to change HSE06's."], "on_the_method": {"known_error": "In our tests on ten ionic halides to which it gave 4 to 6 eV, HSE06 was 1.1 to 2.6 eV narrower than the measured band gap."}}, "run_times": {"this_property": ["HSE06 single point with band energies (8 atoms, 50 k-points, bands at 2 k-points): 13 s on 16 vCPUs (Intel Xeon).", "r²SCAN single point, 2 runs (8 atoms): 7 s (300 k-points) and 9 s (98 k-points) on 4 vCPUs (Intel Xeon).", "r²SCAN single point with band energies, 2 runs (8 atoms, 98 k-points): 9 s (bands at 7 k-points) and 15 s (bands at 58 k-points) on 4 vCPUs (Intel Xeon).", "r²SCAN+SOC single point with band energies (8 atoms, 98 k-points, with a search for the band edges over many further k-points): 13 s on 16 vCPUs (Intel Xeon).", "Together these used 9.6 vCPU-minutes.", "Of these, the runs added for a study of the band edges with spin–orbit coupling (methods run: r²SCAN, r²SCAN+SOC) used 6.1 vCPU-minutes.", "A calculation may also rest on runs that weren't added for it."]}}